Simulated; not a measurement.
{"molecule": "Zn(OSiMe3)", "what": "The cross section and rate for the ionisation of (trimethylsiloxo)zinc by electrons, with its polarisability, in the gas", "formula": "C3H9OSiZn", "ligands": {"OSiMe3": "trimethylsiloxo"}, "about": "Each species is calculated as one molecule in vacuum, in its lowest form found. Molecules are chosen to fill series, and some have never been made.", "series": ["The ions of ZnX, in the gas"], "method": {"structure": "The lowest form found of the neutral, a doublet, from starts that the learned potential OrbMol-v2 proposed. It was relaxed in ωB97X-D3(BJ), in PySCF.", "cross_section": "The binary-encounter-Bethe (BEB) model of Kim and Rudd (Phys. Rev. A 50, 3954), a formula with no fitted constant, on the binding and kinetic energies of Hartree–Fock orbitals from PySCF 2.15.1. Those are in def2-TZVP. The level with the largest share (98%) of the orbital that ωB97X-D3(BJ)'s ion lacks is moved to ωB97M-V's vertical ionisation energy, as is any that lies above that, and the others keep Hartree–Fock's energies, which are often too deep. The rates depend strongly on those levels, so they're rougher than the peak. It's the total over all the ions that a collision gives, but leaves out excitation followed by autoionisation. Orbitals of like energies are listed together. Atoms beyond Ne have that basis uncontracted, and SBKJC core potentials, after Huo and Kim (Chem. Phys. Lett. 319, 576). Ionisation from those cores is left out.", "on_G₀W₀'s_levels": "The same sum, on ωB97X-D3(BJ)'s orbitals in that basis, with their binding energies from PySCF's G₀W₀ (density-fitted, by analytic continuation), and with no level moved. Each estimates a band of the photoelectron spectrum, without spin–orbit coupling, though beyond about 20 eV a real band often breaks up into satellites. Levels that DFT puts deeper than 40 eV only keep DFT's energies, and are marked so. A level's make-up is Löwdin's, in the free atoms' orbitals. Each spin has levels of its own, which only roughly stand for the ion's multiplets.", "dipole_and_polarisability": "ωB97M-V without its VV10 term, in PySCF, with all electrons in x2c-TZVPPall and diffuse functions. The polarisability is the electronic part alone, from the dipole in small static fields."}, "checks_against_measurements": ["On 13 measured peak cross sections of main-group molecules (etchants, CO2 and halides of Si, Ga, Ge and Sn), BEB on Hartree–Fock's levels is off by a mean of 1.54 Å² (20.6%), and it misses the limits that were set beforehand (20% in values, 50% in their differences, and 85% of those with the right sign). Its mean signed error is -9.8%, and its largest is 3.71 Å². Its differences between related molecules are 38% off, and 10 of the 11 that are clearly not zero have the right sign. On those 13, BEB on G₀W₀'s levels is off by 22.7%, and misses the limits too. On 7 more (alcohols, oxides of nitrogen and C2H2), which are too few to judge, the two are off by 12.5% and 20.6%, or 16.1% and 19.5% with a rough value for SiMe4.", "The rates, and the cross sections away from the peak, aren't checked.", "On 240 measured photoelectron bands up to 20 eV, of 50 small closed-shell molecules with no metal (matched in order), G₀W₀ is off by a mean of 0.24 eV (1.6%) and at most 1.0 eV, which passes the limit of 3% that was set beforehand. On 58 measured first bands of closed shells, many with heavy atoms, G₀W₀ is off by a mean of 0.15 eV (1.3%) and at most 0.5 eV, which passes the limit of 3% that was set beforehand. Radicals' aren't checked.", "On 16 measured polarisabilities (of hydrides, halides, three metallocenes and OsO4), ωB97M-V is off by a mean of 0.31 Å³ (3.6%), which passes the limit of 6% that was set beforehand, as do its trends. It had no case like this one, so this counts as unchecked."], "vertical_ionisation_energy_eV": {"ωB97M-V": 8.58, "PBE0-D3(BJ)": 8.47, "r²SCAN-D4": 8.5, "B2GP-PLYP-D3(BJ)": 8.54, "CCSD(T)": 8.56}, "Hartree–Fock_orbitals_[binding_eV,kinetic_eV,electrons]": [[8.7, 19.1, 1, "moved to the ionisation energy"], [10.9, 37.5, 4], [12.9, 48.0, 4], [13.5, 43.6, 1], [13.8, 38.2, 1], [14.0, 26.5, 2], [14.5, 28.1, 4], [15.0, 25.9, 5], [15.2, 28.0, 1], [16.9, 46.6, 1], [17.2, 53.8, 1], [22.1, 295.5, 10], [24.7, 33.0, 4], [25.8, 30.6, 2], [33.9, 73.2, 2], [106.6, 151.1, 6], [158.8, 79.1, 2], [304.3, 435.9, 6], [557.8, 794.5, 2]], "BEB_cross_section_Å²": {"10 eV": 0.184, "12 eV": 0.66, "15 eV": 2.0, "20 eV": 5.65, "30 eV": 10.8, "50 eV": 15.0, "70 eV": 16.0, "100 eV": 15.7, "200 eV": 12.7, "500 eV": 7.74, "1000 eV": 4.8}, "its_peak": {"eV": 76, "Å²": 16.0}, "BEB_rate_coefficient_for_Maxwellian_electrons_m³_per_s": {"kT = 2 eV": {"value": 3.9e-16, "with_the_methods'_highest_and_lowest_ionisation_energies": [3.9e-16, 4.1e-16]}, "kT = 3 eV": {"value": 3.1e-15, "with_the_methods'_highest_and_lowest_ionisation_energies": [3.1e-15, 3.2e-15]}, "kT = 5 eV": {"value": 2e-14, "with_the_methods'_highest_and_lowest_ionisation_energies": [2e-14, 2e-14]}, "kT = 10 eV": {"value": 1.1e-13, "with_the_methods'_highest_and_lowest_ionisation_energies": [1.1e-13, 1.1e-13]}}, "on_G₀W₀'s_levels": {"G₀W₀_levels_[binding_eV,kinetic_eV,electrons,make-up]": [[8.6, 27.9, 1, "68% Zn 4s"], [10.0, 44.4, 3, "48% C 2p, 34% O 2p"], [10.2, 38.8, 1, "53% C 2p, 22% O 2p"], [11.6, 49.2, 4, "50% O 2p, 26% C 2p"], [12.5, 52.4, 1, "39% O 2p, 31% C 2p"], [12.8, 47.4, 1, "36% C 2p, 29% O 2p"], [13.3, 27.2, 2, "58% C 2p, 40% H 1s"], [13.7, 29.0, 4, "56% C 2p, 34% H 1s"], [14.1, 26.0, 4, "56% C 2p, 32% H 1s"], [14.3, 34.7, 2, "52% C 2p, 29% H 1s"], [15.3, 87.1, 1, "35% C 2p"], [15.5, 96.5, 1, "31% C 2p, 22% Zn 3d"], [17.6, 299.3, 8, "98% Zn 3d"], [17.8, 218.3, 2, "70% Zn 3d, 20% O 2p"], [21.8, 33.8, 4, "51% C 2s, 38% H 1s"], [22.6, 30.8, 2, "49% C 2s, 33% H 1s"], [28.5, 73.3, 2, "78% O 2s"], [90.7, 150.4, 6, "100% Zn 3p", "DFT's"], [138.0, 78.7, 2, "100% Zn 3s", "DFT's"], [278.5, 435.5, 6, "99% C 1s", "DFT's"], [521.7, 793.9, 2, "100% O 1s", "DFT's"]], "BEB_cross_section_Å²": {"10 eV": 0.151, "12 eV": 0.844, "15 eV": 2.74, "20 eV": 6.76, "30 eV": 12.4, "50 eV": 16.9, "70 eV": 17.9, "100 eV": 17.5, "200 eV": 14.2, "500 eV": 8.69, "1000 eV": 5.41}, "its_peak": {"eV": 75, "Å²": 17.9}, "BEB_rate_coefficient_for_Maxwellian_electrons_m³_per_s": {"kT = 2 eV": 4.9e-16, "kT = 3 eV": 3.8e-15, "kT = 5 eV": 2.4e-14, "kT = 10 eV": 1.3e-13}, "agreement": "Its first level, at 8.62 eV, is 1% above ωB97M-V's vertical ionisation energy. Its peak is 12% above that on Hartree–Fock's levels, and its rate at kT = 3 eV is 24% above theirs."}, "in_ωB97M-V": {"dipole_moment_D": 1.75, "mean_polarisability_Å³": 14.7}, "atoms_in_ωB97X-D3(BJ)_Å": "Zn 0.000 0.000 0.000; C 3.155 1.253 1.974; Si 2.945 1.232 0.110; C 2.520 2.966 -0.462; C 4.544 0.685 -0.691; O 1.765 0.183 -0.320; H 3.401 0.248 2.355; H 3.964 1.938 2.277; H 2.231 1.587 2.475; H 1.588 3.324 0.005; H 3.318 3.681 -0.200; H 2.384 2.999 -1.556; H 4.446 0.671 -1.788; H 4.817 -0.331 -0.364; H 5.373 1.362 -0.430", "run_times": ["ωB97X-D3(BJ) relaxations of a neutral species, with its vibrations, and its single points in four functionals and with spin–orbit coupling, and its ions at that structure, its Hartree–Fock orbitals and its dipole in small fields, in PySCF (15 atoms): 662 s on 8 vCPUs (AMD EPYC).", "ωB97X-D3(BJ) single points of a neutral and its cation, with the neutral's Hartree–Fock orbitals and G0W0 levels, in PySCF (15 atoms): 345 s on 4 vCPUs (AMD EPYC)."]}